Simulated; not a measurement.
{"material": "amorphous Ta₅₉Hf₄₁ oxide", "nominal_atomic_percent": {"Hf": 12.44, "O": 69.65, "Ta": 17.91}, "how_its_cells_were_made": "The learned potential PET-MAD-S 1.6 cooled 6 melts of about 100 atoms (starting temperature 4300 to 4500 K) at 95 to 99 K/ps, with its pressure corrected to DFT's, to 45% of their starting temperature, and then to 300 K in a few ps. VASP, in r²SCAN+rVV10 without spin, then relaxed each glass's atoms and volume at 0 K. Springs kept the hot anions from pairing. So fast a quench leaves more disorder than a real glass has, and the composition may really crystallise or unmix.", "cell": "Number 1 of 6. One cell's values scatter about the glass's.", "atoms_in_the_cell": {"Hf": 12, "O": 69, "Ta": 18}, "structure": {"method": "A learned potential's quench, last relaxed in r²SCAN+rVV10 by our DFT code.", "cubic_cell_side_angstrom": 10.872, "positions_angstrom": {"Hf": [[6.07, 2.21, 10.46], [1.1, 1.59, 8.64], [1.99, 5.04, 1.91], [8.18, 3.72, 5.43], [2.77, 7.49, 4.11], [8.06, 1.31, 7.89], [6.16, 1.39, 4.97], [7.47, 4.21, 2.4], [8.09, 1.04, 2.25], [5.44, 9.96, 10.83], [7.42, 6.84, 0.39], [7.84, 4.7, 8.53]], "O": [[6.29, 8.03, 7.61], [5.52, 6.18, 0.29], [7.01, 7.9, 5.01], [10.78, 2.67, 9.78], [4.12, 5.76, 8.52], [8.6, 3.29, 7.33], [0.83, 3.44, 1.15], [6.81, 2.56, 1.36], [6.12, 4.1, 9.46], [8.44, 9.64, 2.51], [9.94, 0.88, 3.43], [3.68, 7.59, 5.98], [10.07, 5.28, 5.84], [3.12, 1.76, 8.1], [3.86, 9.03, 10.07], [7.13, 7.33, 2.34], [2.1, 1.33, 10.6], [4.21, 3.14, 10.71], [7.12, 8.75, 10.41], [1.25, 0.7, 5.07], [1.74, 6.11, 5.3], [0.14, 5.69, 0.7], [9.31, 7.7, 0.69], [2.81, 5.46, 0.13], [4.76, 8.54, 4.1], [3.97, 9.66, 7.51], [1.42, 10.46, 8.5], [1.51, 1.67, 2.61], [0.65, 2.56, 6.74], [9.5, 9.31, 9.57], [9.65, 0.54, 0.82], [10.22, 2.93, 4.77], [10.86, 9.31, 1.74], [8.24, 4.99, 0.66], [7.64, 10.24, 8.0], [5.7, 4.78, 2.89], [7.74, 2.58, 3.65], [9.7, 7.73, 4.12], [1.64, 7.14, 2.25], [5.5, 0.53, 9.26], [3.29, 3.48, 2.19], [8.27, 5.25, 4.02], [1.26, 8.25, 10.29], [2.56, 3.24, 4.78], [0.66, 4.39, 3.48], [4.23, 5.06, 5.82], [4.76, 0.87, 0.72], [3.37, 0.4, 2.7], [6.17, 3.52, 5.29], [7.27, 0.1, 0.53], [9.64, 4.89, 9.33], [4.72, 2.24, 3.79], [7.8, 6.66, 9.21], [1.71, 4.66, 7.31], [5.36, 9.14, 1.72], [8.29, 1.43, 5.75], [2.07, 7.48, 7.86], [9.33, 3.01, 1.67], [6.08, 1.7, 7.12], [9.05, 7.81, 6.94], [5.99, 10.33, 5.91], [1.3, 8.93, 4.12], [3.38, 5.71, 3.35], [7.61, 5.51, 6.6], [10.07, 0.84, 7.65], [9.95, 10.13, 5.41], [4.02, 0.83, 5.66], [6.65, 0.08, 3.45], [7.89, 2.32, 9.58]], "Ta": [[3.13, 1.78, 1.16], [8.1, 8.5, 8.44], [4.5, 0.67, 7.58], [8.59, 6.75, 5.4], [10.34, 1.12, 5.75], [3.0, 5.96, 6.98], [8.93, 9.78, 0.46], [4.44, 5.04, 10.21], [2.85, 1.35, 4.23], [0.38, 7.61, 0.89], [2.41, 8.96, 8.89], [5.34, 8.64, 6.16], [4.45, 4.14, 4.15], [6.48, 8.88, 3.15], [10.84, 2.65, 2.82], [0.79, 4.29, 5.61], [10.42, 9.42, 3.72], [10.11, 4.02, 0.02]]}}, "density": {"method": "The volume that VASP's r²SCAN+rVV10 gave after the learned potential's quench.", "known_error": "It was 4% from the measured density (root mean square) in 45 oxide glasses and dense films.", "g_per_cm3": 8.4}, "thermal_conductivity": {"method": "Calculated by the harmonic theory of Allen and Feldman, in r²SCAN+rVV10 without spin, by our plane-wave PAW DFT code. That relaxed the cell's atoms again at its volume, to 0.003 eV/Å, and found its force constants by perturbation theory, at 500 eV and Γ. They were interpolated to 4×4×4 wavevectors, with the long-ranged forces of the Born charges. A mode's diffusivity sums its couplings to the others by the heat flux, and we gave that sum's delta function a Gaussian's standard deviation of 1.2 meV, which is four spacings of the lower half of the modes. The modes have Bose–Einstein statistics, and the structure is frozen at every temperature. Anharmonicity, the long free paths of sound waves, any electrons' heat and a film's interfaces are left out.", "known_error": "It usually reads low, and it failed its check on films. For about 55 bulk oxide glasses at room temperature, it gave a median 0.8 of the measured value, and 0.65 to 1.1 for eight in ten. About a quarter of those were measured as diffusivities, which we multiplied by our own heat capacities. For 19 oxide and nitride films the median was 0.8 too, but that range was 0.5 to 1.6, and it predicted the changes between one laboratory's films no better than assuming none. In–Zn and In–Ga–Zn oxides read 0.45 to 0.75, and no oxide of Hf or Zr could be checked. Other temperatures are nearly unchecked, and the cold values can be much lower still, as Si₃N₄'s was at 100 K.", "at_300_k_w_per_m_k": 0.773, "along_x_y_and_z_at_300_k_w_per_m_k": [0.744, 0.766, 0.81], "by_temperature_w_per_m_k": {"100 K": 0.389, "150 K": 0.529, "200 K": 0.635, "250 K": 0.715, "300 K": 0.773, "400 K": 0.85, "500 K": 0.894, "600 K": 0.92}}, "dielectric_response": {"method": "Perturbation theory in r²SCAN+rVV10 by our DFT code, on a shifted 2×2×2 mesh, with the ions' part from the harmonic modes at Γ. One soft mode can dominate that part in a cell.", "known_error": "These weren't themselves checked against measurements. In 356 oxide cells both constants were a median 2% above those of a method in VASP, whose static constant erred by about 25% against measured oxides. That one was 1.6 to 1.8 times too high for five of nine films with much La or Zr, and only 0.4 to 0.6 of the four highest measured constants, those of Nb₂O₅, SrTa₂O₆, LaLuO₃ and a bismuth borate.", "electronic_dielectric_constant": 4.44, "static_dielectric_constant": 23.1, "mean_born_charges_e": {"Hf": 5.27, "O": -2.51, "Ta": 6.09}}, "run_times": ["r²SCAN+rVV10 relaxation, perturbation theory with a field and Allen–Feldman sums in our DFT code (99 atoms): 687 s on 16 vCPUs (AMD EPYC)."]}